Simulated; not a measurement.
{"formula": "InSnBr3", "space_group": "R-3", "property": "spin–orbit splittings at the band edges", "method": {"name": "r²SCAN with spin–orbit coupling", "program": "dft", "known_error": "In our tests on 11 semiconductors with no atom heavier than tellurium, r²SCAN's split-off energies were typically 5% under the measured ones (in Carrier and Wei, arXiv:cond-mat/0403409), while its gaps are usually too narrow, and its spin splittings have had only one test against measurement (Sakano et al., arXiv:1205.3005)."}, "notes": ["The bands, and so the gap, were made self-consistent with spin–orbit coupling, with no atom moved.", "The crystal has an inversion, which with time reversal keeps every level twofold, so no band's spins are split.", "Coordinates of k are in the reciprocal axes of the conventional cell.", "The remaining notes are on the crystal's structure and ground state.", "The gap of a halide in r²SCAN+rVV10 is typically 25 to 35% too narrow, by our tests."], "caution": "The crystal's structure or ground state is in some doubt; see the notes after the results.", "structure": {"cell": {"a": 8.446, "c": 16.679}, "sites": [["In", "6c", 0, 0, 0.1043], ["Sn", "6c", 0, 0, 0.3481], ["Br", "18f", 0.0147, 0.2659, 0.2457]], "relaxed_in": "r²SCAN+rVV10", "starting_structure": "a calculated one from the Alexandria database"}, "values": {"r²SCAN_gap_without_the_coupling_eV": 2.55, "r²SCAN_gap_with_the_coupling_eV": 2.51, "valence_top_at": "Γ", "conduction_bottom_at": "near k = (0.08, 0.56, 0.52)", "valence_spin_splitting_meV": 0, "valence_spin_splitting_coefficient_α_eV_Å": 0, "conduction_spin_splitting_meV": 0, "conduction_spin_splitting_coefficient_α_eV_Å": 0}, "ground_state": {"method": "r²SCAN+rVV10", "program": "dft", "energy_above_hull_meV_per_atom": 48, "magnetic_order": "none"}, "notes_on_the_results": {"notes": ["Without the coupling, neither edge is a threefold level that lies clear of the other bands, so no split-off energy is given.", "The remaining notes are on the crystal's structure and ground state.", "The crystal's relaxation moved far from the starting structure.", "Another structure of this formula, one from the Materials Project in space group Fmm2, lies 22 meV per atom below the crystal."]}, "run_times": {"this_property": ["r²SCAN single point, 2 runs (10 atoms): 5 s (3×3×3 k-mesh) and 8 s (5×5×5 k-mesh) on 4 vCPUs (AMD EPYC).", "r²SCAN single point with band energies, 3 runs (10 atoms, 3×3×3 k-mesh): from 11 s (bands at 33 k-points) to 15 s (bands at 47 k-points) on 4 vCPUs (AMD EPYC), summing to 39 s.", "r²SCAN+SOC single point with band energies (10 atoms, 3×3×3 k-mesh, with a search for the band edges over many further k-points): 10 s on 16 vCPUs (AMD EPYC).", "Together these used 6.1 vCPU-minutes."]}}